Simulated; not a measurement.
{"formula": "Sr2Mn3(HPO4)2(PO4)2", "space_group": "P2_1/c", "property": "refractive index and optical absorption", "method": {"name": "r²SCAN+U by independent particles, moved to HSE06's gap, without excitons, local fields, phonons or spin–orbit coupling", "program": "dft", "known_error": "We have no test on magnets, and in our tests on 54 other crystals with direct gaps over 1.2 eV, it missed the refractive index measured below the gap by 3% on average."}, "notes": ["In a magnet one shift for all transitions is crude, and those within an ion's own shell, which colour many such crystals, are missing.", "The onsets share the error of HSE06's gap. We have no test on such salts of divalent manganese, and in our tests on ten ionic halides without moments, to which it gave 4 to 6 eV, HSE06 was 1.1 to 2.6 eV narrower than the measured band gap.", "The remaining notes are on the crystal's structure and ground state.", "In our tests on oxides of divalent Mn or Ni, the gap in r²SCAN with a U was mostly too narrow, by up to 1.8 eV.", "r²SCAN+U can choose the wrong magnetic order, or give one to a crystal that really has none."], "caution": "The crystal's structure or ground state is in some doubt; see the notes after the results.", "structure": {"cell": {"a": 7.86, "b": 8.758, "c": 9.655, "beta": 101.67}, "sites": [["Sr", "4e", 0.4265, 0.0231, 0.2662], ["Mn", "2a", 0, 0, 0], ["Mn", "4e", 0.106, 0.6437, 0.0952], ["H", "4e", 0.3954, 0.1575, 0.9285], ["P", "4e", 0.144, 0.2029, 0.7305], ["P", "4e", 0.3503, 0.7155, 0.438], ["O", "4e", 0.0601, 0.1799, 0.8601], ["O", "4e", 0.063, 0.0945, 0.6091], ["O", "4e", 0.1205, 0.1293, 0.1849], ["O", "4e", 0.2427, 0.6246, 0.5244], ["O", "4e", 0.299, 0.6965, 0.2783], ["O", "4e", 0.3419, 0.1715, 0.7746], ["O", "4e", 0.3513, 0.6167, 0.9855], ["O", "4e", 0.4563, 0.1547, 0.0331]], "relaxed_in": "r²SCAN+U (U = 1.7 eV on Mn)", "starting_structure": "a measured one from the Crystallography Open Database"}, "values": {"refractive_index_at_long_wavelengths": 1.65, "electronic_permittivity": 2.74, "refractive_index_at_589_nm": 1.67, "refractive_index_at_589_nm_by_polarisation": {"at 4° from a": 1.66, "along b": 1.67, "nearly perpendicular to the ab plane": 1.68}, "birefringence_at_long_wavelengths": 0.022, "birefringence_at_589_nm": 0.023, "abbe_number": 69, "onset_of_direct_absorption_at_1_per_μm_eV": 6.29, "onset_above_band_gap_eV": 1.05, "onset_of_direct_absorption_at_10_per_μm_eV": 7.77, "direct_absorption_at_589_nm_per_μm": 0, "efficiency_of_an_ideal_solar_cell_0.5_μm_thick_by_direct_absorption_percent": 0.0}, "ground_state": {"method": "r²SCAN+U", "program": "dft", "energy_above_hull_meV_per_atom": 0, "magnetic_order": "antiferromagnetic"}, "notes_on_the_results": {"notes": ["Every transition is moved up by 1.04 eV, which makes the least direct gap 5.26 eV, as in HSE06. The band gap in HSE06 is 5.24 eV, and without phonons nothing is absorbed between the two.", "The transition across r²SCAN+U's least direct gap, at Γ, is forbidden or nearly so: its Kane energy 2|p|²/m is under 0.01 eV. The first transition at that point whose mean Kane energy is 1 eV or more lies 2.88 eV higher.", "Direct absorption that is under 1 per μm, but can still matter in a thick piece, begins at the least direct gap of 5.26 eV.", "Some polarisation reaches 1 per μm at 6.04 eV, and at 6.67 eV all of them do, a spread of 0.63 eV. The first polarisation lies at 5° from c and the last at 4° from a, 86° apart. In between, the strongest absorption falls back to 0.61 per μm, at 6.11 eV.", "The remaining notes are on the crystal's structure and ground state.", "In rougher runs, whose k-points may differ, another magnetic order lies only 2.7 meV per Mn above the one that is given, and has a gap in r²SCAN+U that is about 0.4 eV narrower."]}, "run_times": {"this_property": ["HSE06 single point with band energies (54 atoms, 12 k-points, bands at 6 k-points, spin-polarised): 78 s on 32 vCPUs (AMD EPYC).", "r²SCAN+U single point with independent-particle optics (54 atoms, 60 k-points, 379 bands, k·p interpolation between the k-points, spin-polarised): 5.5 min on 16 vCPUs (AMD EPYC).", "r²SCAN+U single point with independent-particle optics (54 atoms, 60 k-points, 1 k-point for the optics, 137 empty bands, spin-polarised): 3.1 min on 16 vCPUs (AMD EPYC).", "Together these used 3.0 vCPU-hours."]}}